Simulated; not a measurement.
{"formula": "MgSn3Br2Cl6", "space_group": "C2/m", "property": "Mössbauer parameters", "of": {"nucleus": "119Sn"}, "method": {"name": "r²SCAN+rVV10", "program": "dft", "known_error": "In our tests its isomer shifts missed 27 measured ones by 0.12 mm/s on average, and its splittings were typically a quarter off, and too large for tin(II)."}, "notes": ["The parameters are for atoms at rest. Velocities are for the γ ray of 23.87 keV. The splitting has the sign of eQVzz, for the excited level's tabulated quadrupole moment Q of −132 mb (Stone, IAEA, INDC(NDS)-0833, 2021). A site's number counts its element's sites in the structure's order.", "The isomer shift is against CaSnO₃ or SnO₂, from the density at the nucleus by a straight line that is fitted to the measured shifts of 27 sites. How well it ranks similar crystals hasn't been tested.", "Spin–orbit coupling is left out, which can move the gradients at and beside Sn. In our tests it moved some heavy elements' by next to nothing, and Bi's in Bi₂Se₃ by over half.", "The remaining notes are on the crystal's structure and ground state.", "The gap of a halide in r²SCAN+rVV10 is typically 25 to 35% too narrow, by our tests."], "values": {"sites": {"Sn1": {"isomer_shift_mm_per_s": 4.32, "quadrupole_splitting_mm_per_s": 0.48, "Vzz_1e21_V_per_m2": -5.64, "asymmetry": 0.47, "Vzz_axis": "towards a neighbouring Br"}, "Sn2": {"isomer_shift_mm_per_s": 4.32, "quadrupole_splitting_mm_per_s": -0.43, "Vzz_1e21_V_per_m2": 5.05, "asymmetry": 0.49, "Vzz_axis": "at 55° to its shortest bond (to Cl)"}}, "mean_isomer_shift_mm_per_s": 4.32}, "structure": {"cell": {"a": 14.217, "b": 7.871, "c": 6.203, "beta": 92.76}, "sites": [["Mg", "2a", 0, 0, 0], ["Sn", "2d", 0, 0.5, 0.5], ["Sn", "4e", 0.25, 0.25, 0], ["Br", "4i", 0.3152, 0, 0.6866], ["Cl", "4i", 0.1485, 0, 0.2284], ["Cl", "8j", 0.072, 0.2318, 0.7716]], "relaxed_in": "r²SCAN+rVV10", "starting_structure": "a calculated one from the Alexandria database"}, "ground_state": {"method": "r²SCAN+rVV10", "program": "dft", "energy_above_hull_meV_per_atom": 85, "magnetic_order": "none"}, "notes_on_the_results": {"notes": ["By Löwdin's projections, Sn1's valence shell holds 1.95 s and 1.33 p electrons, of which the p orbital along the axis of Vzz holds 0.48 electrons, and the two across it 0.42 each on average; Sn2's valence shell holds 1.96 s and 1.36 p electrons, of which the p orbital along the axis of Vzz holds 0.40 electrons, and the two across it 0.48 each on average. These counts move charge from anions to cations, so they compare only between sites with like neighbours, and to about 0.03 electron. In our tests an imbalance of under 0.2 electron followed the gradient poorly. In a few test crystals an s electron was worth about +3.6 mm/s of shift, and a p electron −0.4."]}, "run_times": {"this_property": ["r²SCAN+rVV10 single point with electric field gradients (12 atoms, 120 k-points): 15 s on 16 vCPUs (Intel Xeon).", "r²SCAN+rVV10 single point (12 atoms, 120 k-points): 6 s on 16 vCPUs (AMD EPYC).", "Together these used 5.6 vCPU-minutes."]}}